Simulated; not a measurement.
{"formula": "TlV5Se8", "space_group": "Cm", "property": "effective masses", "method": {"name": "r²SCAN without spin–orbit coupling or phonons, as the bare bands' conductivity masses, averaged over each edge's carriers at 300 K", "program": "The DFT code and BoltzTraP2 26.3.1", "known_error": "We have no test on magnets or on bands as narrow as its holes', whose masses depend strongly on the functional, and whose real carriers often hop as small polarons."}, "notes": ["A carrier's mass is the harmonic mean over directions.", "The distance to the next band is the least at one k-point, among the states within 0.1 eV of the edge.", "A density-of-states mass is that of one band with both spins which would hold as many carriers.", "The moments are held in their order, which a real crystal may have lost at 300 K. Another order, even of nearly the same energy, can halve or double a heavy mass.", "Coordinates of k are in the reciprocal axes of the conventional cell.", "The remaining notes are on the crystal's structure and ground state.", "r²SCAN can choose the wrong magnetic order, or give one to a crystal that really has none."], "caution": "Some of these results are doubtful; see the notes after them.", "values": {"electron_mass_mₑ": 2.6, "electron_masses_by_direction_mₑ": {"at 23° from c": 1.9, "at 10° from [101]": 2.3, "along b": 5.9}, "electron_density_of_states_mass_mₑ": 1.4, "effective_density_of_conduction_states_at_300_K_per_cm3": 4e+19, "conduction_bottom_at": "zone-boundary point k = (1, 0, 0)", "distance_to_the_next_conduction_band_of_its_spin_eV": 0.1, "distance_to_the_conduction_bottom_of_the_other_spin_eV": 0.49, "hole_mass_mₑ": 3.2, "hole_masses_by_direction_mₑ": {"at 3° from the normal to the ab plane": 1.9, "along b": 5.2, "at 3° from a": 5.2}, "hole_density_of_states_mass_mₑ": 2.7, "effective_density_of_valence_states_at_300_K_per_cm3": 1.1e+20, "valence_top_at": "near k = (0.27, 0, −0.11)", "distance_to_the_next_valence_band_of_its_spin_eV": 0.13, "distance_to_the_valence_top_of_the_other_spin_eV": 0.49}, "structure": {"cell": {"a": 18.847, "b": 3.663, "c": 8.948, "beta": 105.18}, "sites": [["Tl", "2a", 0, 0, 0], ["V", "2a", 0.1489, 0, 0.4674], ["V", "2a", 0.2003, 0, 0.8307], ["V", "2a", 0.4818, 0, 0.4924], ["V", "2a", 0.7762, 0, 0.1293], ["V", "2a", 0.8431, 0, 0.5043], ["Se", "2a", 0.0646, 0, 0.6443], ["Se", "2a", 0.2543, 0, 0.3269], ["Se", "2a", 0.3263, 0, 0.9931], ["Se", "2a", 0.4067, 0, 0.6799], ["Se", "2a", 0.5727, 0, 0.3102], ["Se", "2a", 0.6512, 0, 0.9732], ["Se", "2a", 0.7325, 0, 0.6436], ["Se", "2a", 0.9154, 0, 0.3141]], "relaxed_in": "r²SCAN", "starting_structure": "a measured one from the Crystallography Open Database"}, "ground_state": {"method": "r²SCAN", "program": "dft", "energy_above_hull_meV_per_atom": 4, "magnetic_order": "ferromagnetic", "kind_of_order_is_decided_in_this_method": false}, "notes_on_the_results": {"notes": ["HSE06 puts the valence top at zone-boundary point k = (0, 0, 0.5), so the holes' masses may differ from these.", "The gap of these bands, 0.14 eV, is well under HSE06's, 0.83, but HSE06 can overstate the gaps of such compounds, so either may be the nearer.", "The real crystal may be a metal, without these band edges.", "The remaining notes are on the crystal's structure and ground state.", "Its volume ends 8% larger than in the measured structure from which it began, which is beyond the usual error.", "The crystal's relaxation began in space group C2/m with 14 atoms in the primitive cell, and didn't keep that symmetry.", "The magnetic order is undecided, since an order that lay near or below parallel spins in rougher runs has no final run on this structure.", "Calculated moments can open a gap as narrow as this crystal's in one that is really a metal, as r²SCAN's do in TaSe₂, though a real gap may also be wider."]}, "run_times": {"this_property": ["r²SCAN single point with band energies, 6 runs (14 atoms, 432 k-points, spin-polarised): from 79 s (bands at 1 k-point) to 3.1 min (bands at 320 k-points) on 16 vCPUs (AMD EPYC), summing to 14 min.", "BoltzTraP2, band interpolation and Boltzmann transport (14 atoms, 11 bands, 531 irreducible k-points): 6 s on 4 vCPUs (Intel Xeon).", "Together these used 3.7 vCPU-hours."]}}